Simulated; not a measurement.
{"formula": "AgCrTiS4", "space_group": "I2_12_12_1", "property": "electronic permittivity and Born charges", "method": {"name": "HSE06 perturbation theory, with the ions held, on the structure from r²SCAN, in its magnetic order", "program": "dft", "known_error": "In our tests of HSE06 on 15 magnetic insulators, beside four in which it gave no value or didn't finish, the electronic permittivity was typically 6% from the measured one, and no crystal's mean error was much over 10%, except in two compounds of Eu, whose values were 20 and 51% too high."}, "notes": ["The indices and the reflectance, at normal incidence, hold well below the gap and above the vibrations, and the polarisability is by Clausius and Mossotti's relation. A single permittivity is a mean over directions, and the single index and the reflectance follow from the mean electronic permittivity. The principal indices are listed lowest first, and the birefringence is their spread.", "Tensors have x along a and y in the plane of a and b, and a Born tensor is that of the atom at its site's listed position, with a row for each direction of the field. An element's sites are numbered in the structure's order.", "The structure's stability wasn't tested in HSE06.", "The remaining notes are on the crystal's structure and ground state.", "r²SCAN can choose the wrong magnetic order, or give one to a crystal that really has none."], "caution": "Some of these results are doubtful; see the notes after them.", "values": {"electronic_permittivity": 10.1, "refractive_index": 3.18, "principal_refractive_indices": [3.106, 3.168, 3.274], "birefringence": 0.168, "reflectance_below_the_gap": 0.272, "electronic_polarisability_Å3_per_formula_unit": 24.2, "electronic_permittivity_tensor": [[10.7, 0, 0], [0, 9.65, 0], [0, 0, 10.0]], "born_charges_e": [{"site": "Ag", "mean": 0.9, "tensor": [[0.97, -0.04, 0], [-0.04, 0.83, 0], [0, 0, 0.9]]}, {"site": "Cr", "mean": 2.31, "tensor": [[1.43, 0, 0], [0, 3.39, 1.64], [0, 2.16, 2.12]]}, {"site": "Ti", "mean": 6.06, "tensor": [[8.03, 0, 2.12], [0, 3.98, 0], [1.75, 0, 6.17]]}, {"site": "S1", "mean": -2.54, "tensor": [[-3.64, -0.22, -0.09], [-0.23, -2.06, -0.77], [-0.07, -0.39, -1.92]]}, {"site": "S2", "mean": -2.1, "tensor": [[-1.57, 0.05, 0.48], [0.03, -2.04, -0.16], [0.84, -0.1, -2.68]]}]}, "structure": {"cell": {"a": 7.219, "b": 7.321, "c": 10.19}, "sites": [["Ag", "4c", 0, 0.25, 0.1274], ["Cr", "4a", 0.4984, 0, 0.25], ["Ti", "4b", 0.25, 0.7665, 0], ["S", "8d", 0.0031, 0.4764, 0.5114], ["S", "8d", 0.2201, 0.2516, 0.7376]], "relaxed_in": "r²SCAN", "starting_structure": "a calculated one from the Materials Project"}, "ground_state": {"method": "r²SCAN", "program": "dft", "energy_above_hull_meV_per_atom": 4, "magnetic_order": "antiferromagnetic"}, "notes_on_the_results": {"notes": ["Those differ slightly, which adds to the error of any difference between the runs, and can by itself fail a check.", "The field's first k-mesh was too coarse, so HSE06's response is from a finer one.", "Where the gap without exact exchange is narrow or closed, as it is here, HSE06's electronic permittivity can be far off.", "The remaining notes are on the crystal's structure and ground state.", "Calculated moments can open a gap as narrow as this crystal's in one that is really a metal, as r²SCAN's do in TaSe₂, though a real gap may also be wider."]}, "run_times": {"this_property": ["HSE06 single point (28 atoms, 3×3×3 k-mesh, spin-polarised): 2.0 min on 16 vCPUs (AMD EPYC).", "HSE06 DFPT permittivity and Born charges with their ground state (28 atoms, 3×3×3 k-mesh, spin-polarised): 2.5 h on 32 vCPUs (AMD EPYC).", "PBEsol+U single point, 6 runs (28 atoms, 24 k-points, spin-polarised): 32 to 61 s each on 4 vCPUs (AMD EPYC), summing to 4.8 min.", "PBEsol+U single point (28 atoms, 200 k-points, spin-polarised): 59 s on 16 vCPUs (AMD EPYC).", "PBEsol+U search for the lowest filling of the orbitals (28 atoms, 4 k-points, spin-polarised, light settings): 34 s on 4 vCPUs (AMD EPYC).", "PBEsol+U single point with band energies, 2 runs (28 atoms, 200 k-points, spin-polarised): 63 s (bands at 4 k-points) and 87 s (bands at 107 k-points) on 16 vCPUs (AMD EPYC).", "HSE06 DFPT permittivity and Born charges with their ground state (28 atoms, 64 k-points, further k-points of its own for the field's response, spin-polarised): 2.6 h on 32 vCPUs (AMD EPYC).", "Together these used 165 vCPU-hours."]}}